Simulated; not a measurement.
{"formula": "Rb2ZnI4", "space_group": "P2_1/m", "property": "phonon spectrum", "method": {"name": "harmonic phonons by finite displacements in r²SCAN+rVV10", "program": "Our DFT code for the forces and phonopy 4.13 for the interpolation, with our own scripts for the force constants and sums", "known_error": "In our tests of r²SCAN, 11 of 136 crystals with a measured structure had an imaginary mode, and in 7 crystals whose lowest mode was at 20i to 73i cm⁻¹, VASP's lay within 9 cm⁻¹ of it."}, "notes": ["The LO–TO splitting is from Born charges and ε∞ found by perturbation theory in our DFT code with r²SCAN.", "The optical frequencies at Γ are without the shift of the longitudinal modes.", "The zone's boundary is listed only where a wave doubles the cell.", "A negative frequency is an imaginary one.", "Wavevectors q are in the reciprocal axes of the conventional cell.", "The values leave out spin–orbit coupling.", "The remaining notes are on the crystal's structure and ground state.", "The gap of a halide in r²SCAN+rVV10 is typically 25 to 35% too narrow, by our tests.", "With spin–orbit coupling a gap in r²SCAN+rVV10 is usually too narrow, so it needn't be nearer the real one than the gap without."], "caution": "Some of these results are doubtful; see the notes after them.", "values": {"has_imaginary_modes": true, "most_imaginary_frequency_cm-1": -7, "most_imaginary_at": "q = (1/3, 0, −1/3)", "highest_frequency_cm-1": 198, "optical_frequencies_at_gamma_cm-1": [-5, 13, 25, 26, 28, 33, 38, 41, 41, 43, 44, 48, 50, 51, 53, 54, 57, 61, 62, 65, 65, 67, 69, 70, 72, 77, 77, 82, 82, 94, 94, 130, 130, 174, 175, 176, 176, 185, 187], "highest_longitudinal_frequency_at_gamma_cm-1": 198, "frequencies_at_zone_boundary_cm-1": {"q = (1/2, 0, 1/2)": [-6, 13, 17, 18, 19, 24, 24, 24, 32, 35, 40, 42, 43, 45, 47, 48, 54, 55, 56, 61, 63, 64, 64, 65, 66, 71, 72, 73, 76, 77, 81, 85, 92, 93, 130, 130, 171, 176, 176, 177, 188, 197], "q = (1/2, 0, 0)": [2, 3, 14, 19, 31, 31, 32, 34, 36, 38, 39, 41, 41, 41, 45, 50, 50, 53, 54, 54, 57, 58, 61, 67, 69, 69, 71, 73, 78, 82, 85, 85, 93, 94, 129, 131, 173, 175, 176, 177, 189, 195], "q = (1/2, 1/2, 1/2)": [14, 14, 23, 23, 24, 24, 32, 32, 37, 37, 40, 40, 43, 43, 49, 49, 57, 57, 61, 61, 66, 66, 67, 67, 70, 70, 75, 75, 76, 76, 79, 79, 89, 89, 127, 127, 171, 171, 183, 183, 188, 188], "q = (1/2, 1/2, 0)": [14, 14, 22, 22, 32, 32, 33, 33, 38, 38, 39, 39, 44, 44, 47, 47, 54, 54, 59, 59, 62, 62, 66, 66, 71, 71, 74, 74, 78, 78, 83, 83, 90, 90, 127, 127, 172, 172, 183, 183, 188, 188], "q = (0, 0, 1/2)": [14, 20, 21, 21, 22, 22, 23, 27, 33, 37, 38, 39, 42, 42, 46, 52, 53, 54, 55, 57, 60, 60, 62, 65, 66, 67, 70, 71, 74, 79, 88, 88, 93, 99, 130, 130, 174, 175, 176, 184, 188, 189], "q = (0, 1/2, 0)": [15, 15, 20, 20, 24, 24, 27, 27, 38, 38, 43, 43, 46, 46, 49, 49, 53, 53, 60, 60, 66, 66, 66, 66, 72, 72, 72, 72, 76, 76, 80, 80, 91, 91, 127, 127, 171, 171, 183, 183, 186, 186], "q = (0, 1/2, 1/2)": [20, 20, 22, 22, 24, 24, 28, 28, 38, 38, 41, 41, 45, 45, 49, 49, 55, 55, 62, 62, 62, 62, 66, 66, 68, 68, 74, 74, 76, 76, 82, 82, 91, 91, 127, 127, 171, 171, 181, 181, 188, 188]}, "dispersion_cm-1": {"(ζ, 0, 0)": {"ζ = 0": [-5, 0, 0, 0, 13, 25, 26, 28, 33, 38, 41, 41, 43, 44, 49, 50, 51, 53, 54, 57, 61, 65, 65, 67, 67, 69, 70, 75, 77, 77, 82, 87, 94, 97, 130, 131, 173, 175, 176, 177, 185, 195], "ζ = 1/4*": [-7, 8, 13, 19, 21, 23, 29, 30, 35, 37, 39, 40, 42, 44, 47, 49, 51, 53, 55, 57, 58, 61, 64, 66, 69, 69, 71, 74, 77, 79, 84, 87, 94, 96, 129, 131, 173, 175, 176, 177, 187, 195], "ζ = 7/24*": [-7, 8, 12, 22, 22, 24, 30, 31, 36, 37, 39, 40, 42, 44, 47, 48, 51, 53, 55, 57, 57, 61, 63, 66, 69, 70, 70, 74, 77, 80, 84, 87, 94, 95, 129, 131, 173, 175, 176, 176, 188, 195], "ζ = 1/2": [2, 3, 14, 19, 31, 31, 32, 34, 36, 38, 39, 41, 41, 41, 45, 50, 50, 53, 54, 54, 57, 58, 61, 67, 69, 69, 71, 73, 78, 82, 85, 85, 93, 94, 129, 131, 173, 175, 176, 177, 189, 195]}, "(0, ζ, 0)": {"ζ = 0": [0, 0, 0, 13, 23, 25, 26, 29, 33, 38, 41, 41, 43, 44, 48, 50, 51, 53, 54, 58, 61, 62, 65, 67, 69, 70, 72, 76, 77, 77, 82, 82, 94, 94, 130, 130, 173, 176, 176, 185, 186, 187], "ζ = 1/4*": [6, 12, 16, 18, 22, 25, 28, 29, 36, 39, 39, 42, 44, 47, 49, 49, 52, 53, 57, 60, 61, 63, 65, 67, 70, 70, 73, 75, 77, 78, 81, 82, 92, 93, 128, 128, 172, 173, 180, 184, 186, 187], "ζ = 1/2": [15, 15, 20, 20, 24, 24, 27, 27, 38, 38, 43, 43, 46, 46, 49, 49, 53, 53, 60, 60, 66, 66, 66, 66, 72, 72, 72, 72, 76, 76, 80, 80, 91, 91, 127, 127, 171, 171, 183, 183, 186, 186]}, "(0, 0, ζ)": {"ζ = 0": [-5, 0, 0, 0, 13, 25, 26, 28, 33, 38, 41, 41, 43, 44, 49, 50, 51, 53, 54, 57, 61, 63, 65, 65, 67, 69, 70, 72, 77, 82, 82, 85, 94, 99, 130, 130, 173, 175, 176, 185, 185, 190], "ζ = 1/4*": [8, 11, 11, 16, 20, 24, 28, 29, 31, 34, 39, 40, 44, 44, 47, 51, 52, 53, 56, 58, 61, 61, 63, 65, 68, 68, 69, 72, 74, 80, 85, 87, 93, 99, 130, 130, 174, 175, 176, 184, 186, 190], "ζ = 1/2": [14, 20, 21, 21, 22, 22, 23, 27, 33, 37, 38, 39, 42, 42, 46, 52, 53, 54, 55, 57, 60, 60, 62, 65, 66, 67, 70, 71, 74, 79, 88, 88, 93, 99, 130, 130, 174, 175, 176, 184, 188, 189]}}, "density_of_states": {"bin_width_cm-1": 10, "percent_of_modes": [1, 7, 9, 9, 11, 10, 14, 11, 5, 4, 0, 0, 4, 1, 0, 0, 0, 7, 6, 1], "percent_imaginary": 0.2}, "mean_frequency_cm-1": null, "zero_point_energy_meV_per_atom": null, "vibrational_entropy_J_per_K_mol_atoms": null, "isochoric_heat_capacity_J_per_K_mol_atoms": null}, "structure": {"cell": {"a": 7.567, "b": 8.058, "c": 10.287, "beta": 109.81}, "sites": [["Rb", "2e", 0.1942, 0.25, 0.0376], ["Rb", "2e", 0.2967, 0.25, 0.5869], ["Zn", "2e", 0.8037, 0.25, 0.2163], ["I", "2e", 0.5798, 0.25, 0.3596], ["I", "2e", 0.6308, 0.25, 0.9472], ["I", "4f", 0.0256, 0.5066, 0.2799]], "relaxed_in": "r²SCAN+rVV10", "starting_structure": "a calculated one from the Materials Project"}, "ground_state": {"method": "r²SCAN+rVV10", "program": "our DFT code", "energy_above_hull_meV_per_atom": 0, "magnetic_order": "none"}, "notes_on_the_results": {"notes": ["The force constants are from frozen waves at 8 distinct wavevectors, on a superlattice that is at least 15 Å across. One more wave was calculated, where the interpolation was imaginary.", "There are imaginary modes at 3 of the 9 wavevectors that were calculated. The lowest calculated mode is 7i cm⁻¹ at q = (1/3, 0, −1/3). It has 90% of its kinetic energy on I, and moves the atoms mostly along b. I moves furthest. So the crystal would probably distort at 0 K, unless zero-point motion prevents it. Heat can make such a structure stable, which harmonic phonons can't show.", "The sums over the modes don't count as values, since they need every mode to be real. With every imaginary mode, which is 0.2% of all, taken as a real one of the same size, the sums over the zone give a mean frequency of 74 cm⁻¹, a zero-point energy of 13.8 meV per atom, and at 298 K an entropy of 56.6 and a heat capacity of 24.6 J/(K·mol of atoms). The lowest gap in the spectrum runs from 99 to 127 cm⁻¹.", "The dispersion's lines are in the reciprocal axes of the conventional cell, and run from Γ up to the wave that doubles the primitive cell. A point with * is interpolated, which is least sure for the lowest branches, and can make a real mode imaginary. At ζ = 0 the longitudinal modes have their shift for that direction. Here the interpolation may well make the lowest modes too soft."]}, "run_times": {"this_property": ["Our DFT code, r²SCAN+rVV10 single point, 2 runs (14 atoms): 28 s (3×3×3 k-mesh) and 37 s (32 k-points) on 4 vCPUs (AMD EPYC).", "Our DFT code, r²SCAN+rVV10 single point, 135 runs: from 12 s (14 atoms, 32 k-points) to 58 s (42 atoms, 9 k-points) on 16 vCPUs, summing to 69 min.", "Our DFT code, r²SCAN DFPT permittivity and Born charges with their ground state (14 atoms, 3×3×3 k-mesh, further k-points of its own for the field's response): 69 s on 16 vCPUs (AMD EPYC).", "phonopy, phonon spectrum and thermal properties from given force constants (14 atoms): 3 s on 4 vCPUs (AMD EPYC).", "phonopy, phonon density of states from given force constants (14 atoms): 2 s on 4 vCPUs (AMD EPYC).", "phonopy, phonon dispersion from given force constants (14 atoms): 2 s on 4 vCPUs (AMD EPYC).", "Together these used 19 vCPU-hours."]}}